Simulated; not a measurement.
{"material": "amorphous Zr₀.₆Hf₀.₄O₂ on Si", "family": "amorphous insulators on silicon, germanium and other cubic channels", "design": {"channel": "Si", "host": "Zr", "guest": "Hf", "share": 0.4, "nitrogen": 0}, "what": "one periodic stack of amorphous Zr₀.₆Hf₀.₄O₂ and Si(001), with two interfaces", "formula": "Hf14Zr21O86Si88", "method": "A stack is periodic, with two abrupt interfaces on Si(001), and has no native oxide, interlayer, hydrogen or fixed charge. The insulator has just enough extra anions to take the electrons of the faces' cut bonds. The insulator was melted and quenched between the faces by the learned potential PET-MAD, with every mass set to 25 u, under restraints that keep the channel whole, its back bonds free of anions, the anions apart and the film unpolarised. Then r²SCAN relaxed it for up to about eight steps at one k-point, with the channel's inner planes held, and lined up the two sides by the potentials at their atoms. The insulator's edges are medians over 6 cells of the glass alone, which PET-MAD quenched and r²SCAN relaxed. They are from PBE0 with 1/ε∞ of exact exchange, in one snapshot of PET-MAD's zero-point and 300 K vibrations. The channel's edges are HSE06's at r²SCAN's lattice, with the valence edge raised as spin–orbit coupling raises r²SCAN's. The code is our DFT code, but for the channel's lattice and spin–orbit shift and the glass's ε∞, which are VASP's.", "check_against_measurements": {"summary": "This method failed its check, against internal photoemission from one group on 12 channels and photoemission from seven groups on silicon. Between channels, a change in the insulator's conduction edge over the channel's valence edge was 0.68 eV off (root mean square), where 0.5 was allowed and predicting no change gives 0.70. A change of insulator was 0.69 eV off for electrons, against 0.64, and 0.87 for holes, against 0.92. Without silica, both were about twice as far off as predicting no change. Against internal photoemission, the conduction edges of insulators other than silica lay 0.5 eV too low on silicon, on average, and 0.5 eV too high on germanium. Barriers for holes were 0.7 eV too high on average, and Al₂O₃'s and HfO₂'s on silicon 0.9 to 2.3 eV too high. Nine of the alloy channels weren't compared, SiGe among them. The channel's gap, which the barrier for electrons subtracts, is unchecked, as are the density, the permittivity and the bonds.", "properties": {}}, "caveats": ["The potential feels no long-range field, and it sets where the ions near the interface end up, and so the interface's dipole. Melting eight pairs again in r²SCAN moved their mean barriers by up to 0.7 eV, and the standard errors leave that out.", "A stack has a gap if r²SCAN gives it over 0.3 eV at its one k-point. The others are averaged in, and the mean is unsound if they are the majority.", "By our own rule, a cell is partly crystallised if its cations' strongest Bragg peak is over half a perfect crystal's. Glassy ones have 0.15 to 0.4 of it, and some lie between.", "The hybrid's gaps of these glasses can miss those of real films by about 2 eV either way. Silica's is 9.9 eV against a measured 8.9 (Afanas'ev and Stesmans, 2000)."], "why_null": "On silicon, melts by this potential put the conduction edges of Al₂O₃, AlN and ZrO₂ 0.9 to 1.7 eV below those from internal photoemission, so such melts' barriers are left null where the cations are mostly Al or mostly Zr.", "against_photoemission": "This very pair wasn't compared. In the check's ZrO₂ on Si, the insulator's conduction edge over the channel's valence edge is 0.57 eV below the median of 3 series of measurements (whose values span 1.0 eV), and the barrier for holes is 0.30 eV above the median of 3 series of measurements (whose values span 0.6 eV). This design may miss by another amount.", "this_stack": {"electron_barrier_ev": null, "hole_barrier_ev": null, "r2scan_gap_at_one_k_point_ev": 1.28}, "mean_of_all_stacks": {"electron_barrier_ev": null, "hole_barrier_ev": null, "percent_with_a_gap": 100.0}, "partly_crystallised": false, "strongest_bragg_peak_of_the_cations": 0.269, "mean_atom_of_the_channel_faces": {"bonds_to_insulator_anions": 2.0, "bonds_to_insulator_cations": 0.0, "bonds_along_the_face": 0.0, "share_with_under_four_bonds": 0.0}, "largest_force_left_ev_angstrom": 0.06, "quench_ps": 13.8, "structure_from_learned_potential": {"lattice_angstrom": [[10.88, 0.0, 0.0], [0.0, 10.88, 0.0], [0.0, 0.0, 29.804]], "sites_fractional": [["Si", 0.973, 0.9927, 0.4586], ["Si", 0.2804, 0.2743, 0.4555], ["Si", 0.9941, 0.4701, 0.4571], ["Si", 0.2823, 0.7776, 0.4568], ["Si", 0.4819, 0.9922, 0.4555], ["Si", 0.7717, 0.2706, 0.457], ["Si", 0.4739, 0.5001, 0.456], ["Si", 0.7753, 0.7744, 0.467], ["Si", 0.128, 0.3673, 0.4091], ["Si", 0.3789, 0.13, 0.4089], ["Si", 0.1262, 0.884, 0.4162], ["Si", 0.3744, 0.6342, 0.4071], ["Si", 0.6237, 0.3832, 0.4154], ["Si", 0.8669, 0.1236, 0.409], ["Si", 0.6309, 0.8752, 0.4157], ["Si", 0.8763, 0.6252, 0.4183], ["Si", 0.9986, 0.2459, 0.3646], ["Si", 0.2481, 0.0029, 0.3661], ["Si", 0.0027, 0.7504, 0.3694], ["Si", 0.2484, 0.5014, 0.3646], ["Si", 0.507, 0.2544, 0.3658], ["Si", 0.7448, 0.9974, 0.365], ["Si", 0.5077, 0.7548, 0.3654], ["Si", 0.7517, 0.5045, 0.3683], ["Si", 0.125, 0.125, 0.3194], ["Si", 0.375, 0.375, 0.3194], ["Si", 0.125, 0.625, 0.3194], ["Si", 0.375, 0.875, 0.3194], ["Si", 0.625, 0.125, 0.3194], ["Si", 0.875, 0.375, 0.3194], ["Si", 0.625, 0.625, 0.3194], ["Si", 0.875, 0.875, 0.3194], ["Si", 0.0, 0.0, 0.2738], ["Si", 0.25, 0.25, 0.2738], ["Si", 0.0, 0.5, 0.2738], ["Si", 0.25, 0.75, 0.2738], ["Si", 0.5, 0.0, 0.2738], ["Si", 0.75, 0.25, 0.2738], ["Si", 0.5, 0.5, 0.2738], ["Si", 0.75, 0.75, 0.2738], ["Si", 0.125, 0.375, 0.2281], ["Si", 0.375, 0.125, 0.2281], ["Si", 0.125, 0.875, 0.2281], ["Si", 0.375, 0.625, 0.2281], ["Si", 0.625, 0.375, 0.2281], ["Si", 0.875, 0.125, 0.2281], ["Si", 0.625, 0.875, 0.2281], ["Si", 0.875, 0.625, 0.2281], ["Si", 0.0, 0.25, 0.1825], ["Si", 0.25, 0.0, 0.1825], ["Si", 0.0, 0.75, 0.1825], ["Si", 0.25, 0.5, 0.1825], ["Si", 0.5, 0.25, 0.1825], ["Si", 0.75, 0.0, 0.1825], ["Si", 0.5, 0.75, 0.1825], ["Si", 0.75, 0.5, 0.1825], ["Si", 0.125, 0.125, 0.1369], ["Si", 0.375, 0.375, 0.1369], ["Si", 0.125, 0.625, 0.1369], ["Si", 0.375, 0.875, 0.1369], ["Si", 0.625, 0.125, 0.1369], ["Si", 0.875, 0.375, 0.1369], ["Si", 0.625, 0.625, 0.1369], ["Si", 0.875, 0.875, 0.1369], ["Si", 0.0025, 0.001, 0.0913], ["Si", 0.2504, 0.248, 0.0894], ["Si", 0.004, 0.4977, 0.089], ["Si", 0.2469, 0.7521, 0.0909], ["Si", 0.5017, 0.0038, 0.0891], ["Si", 0.7482, 0.2496, 0.0918], ["Si", 0.5034, 0.5009, 0.0907], ["Si", 0.7466, 0.7501, 0.0899], ["Si", 0.1289, 0.3698, 0.041], ["Si", 0.3801, 0.1311, 0.0413], ["Si", 0.128, 0.8814, 0.0436], ["Si", 0.3759, 0.6283, 0.047], ["Si", 0.6318, 0.3769, 0.0446], ["Si", 0.8735, 0.1249, 0.0477], ["Si", 0.6283, 0.8808, 0.0422], ["Si", 0.872, 0.623, 0.0446], ["Si", 0.9769, 0.2575, 0.999], ["Si", 0.2773, 0.9817, 0.9966], ["Si", 0.9752, 0.7745, 0.0038], ["Si", 0.2794, 0.4844, 0.0003], ["Si", 0.4917, 0.2797, 0.9968], ["Si", 0.7766, 0.9892, 0.9968], ["Si", 0.4797, 0.7708, 0.0012], ["Si", 0.7776, 0.4722, 0.9964], ["O", 0.3993, 0.3967, 0.9856], ["Hf", 0.7435, 0.8645, 0.8363], ["O", 0.6883, 0.1513, 0.6822], ["O", 0.6489, 0.2332, 0.6026], ["O", 0.3598, 0.4023, 0.468], ["O", 0.1359, 0.4851, 0.7623], ["O", 0.4794, 0.0859, 0.8763], ["O", 0.9554, 0.6183, 0.7505], ["O", 0.1439, 0.7284, 0.781], ["O", 0.0843, 0.2558, 0.7568], ["O", 0.3874, 0.6173, 0.5825], ["O", 0.243, 0.0286, 0.9465], ["Zr", 0.9974, 0.4527, 0.6191], ["Zr", 0.2746, 0.1284, 0.8931], ["O", 0.7488, 0.7546, 0.8909], ["O", 0.1024, 0.1449, 0.8656], ["O", 0.2752, 0.9715, 0.8445], ["O", 0.5858, 0.1113, 0.7838], ["Hf", 0.9507, 0.1027, 0.8986], ["Hf", 0.7424, 0.962, 0.6821], ["O", 0.0871, 0.2927, 0.5751], ["Zr", 0.5011, 0.2384, 0.6437], ["O", 0.5131, 0.5751, 0.5007], ["Zr", 0.7959, 0.8416, 0.5769], ["O", 0.5302, 0.711, 0.9546], ["O", 0.0189, 0.7065, 0.9581], ["Zr", 0.4416, 0.0213, 0.8117], ["Zr", 0.5148, 0.4108, 0.8294], ["Hf", 0.1474, 0.6379, 0.7178], ["O", 0.5296, 0.0721, 0.4977], ["O", 0.3239, 0.1352, 0.7689], ["O", 0.1562, 0.5443, 0.5968], ["Hf", 0.0447, 0.5808, 0.8156], ["O", 0.0473, 0.962, 0.7755], ["O", 0.7879, 0.4706, 0.6978], ["O", 0.7253, 0.7304, 0.5168], ["O", 0.2562, 0.284, 0.9258], ["O", 0.8372, 0.9825, 0.7424], ["O", 0.2045, 0.0368, 0.5962], ["Zr", 0.5347, 0.6956, 0.5543], ["O", 0.6393, 0.2941, 0.8533], ["O", 0.9259, 0.5594, 0.8747], ["O", 0.057, 0.5141, 0.6813], ["O", 0.8937, 0.869, 0.4738], ["Hf", 0.3337, 0.486, 0.6265], ["O", 0.6119, 0.4074, 0.7694], ["O", 0.6675, 0.5308, 0.849], ["O", 0.4692, 0.8612, 0.5676], ["O", 0.8495, 0.2414, 0.7448], ["O", 0.9988, 0.0903, 0.4988], ["Hf", 0.4823, 0.4722, 0.7193], ["Hf", 0.0825, 0.9357, 0.6459], ["O", 0.3175, 0.2991, 0.6342], ["Zr", 0.8248, 0.2147, 0.6341], ["O", 0.2715, 0.8837, 0.66], ["O", 0.4396, 0.1305, 0.5827], ["Hf", 0.9868, 0.1047, 0.7344], ["Zr", 0.6172, 0.6177, 0.9082], ["O", 0.8811, 0.3685, 0.9834], ["O", 0.1127, 0.7067, 0.8649], ["O", 0.3125, 0.5608, 0.6912], ["O", 0.8623, 0.3551, 0.5866], ["Zr", 0.6479, 0.1519, 0.899], ["O", 0.385, 0.8826, 0.4707], ["Zr", 0.2601, 0.2221, 0.57], ["O", 0.925, 0.0533, 0.667], ["Zr", 0.229, 0.3299, 0.791], ["O", 0.5042, 0.2848, 0.7102], ["Hf", 0.5588, 0.7948, 0.7521], ["Hf", 0.3128, 0.0178, 0.7156], ["O", 0.231, 0.5366, 0.9522], ["Zr", 0.6617, 0.2337, 0.7457], ["Zr", 0.2795, 0.4416, 0.8981], ["O", 0.6608, 0.6998, 0.6041], ["O", 0.0026, 0.9183, 0.887], ["O", 0.8668, 0.119, 0.5797], ["O", 0.7485, 0.0564, 0.9488], ["O", 0.8093, 0.7813, 0.688], ["O", 0.8812, 0.596, 0.6196], ["O", 0.1624, 0.4471, 0.8446], ["O", 0.253, 0.7024, 0.5026], ["O", 0.7435, 0.2183, 0.5078], ["O", 0.7339, 0.7839, 0.7732], ["Zr", 0.8157, 0.4144, 0.8573], ["O", 0.8948, 0.3585, 0.4751], ["O", 0.5063, 0.4477, 0.6492], ["Zr", 0.3722, 0.9655, 0.6102], ["O", 0.5825, 0.9069, 0.7041], ["O", 0.7735, 0.0313, 0.8607], ["O", 0.5546, 0.2332, 0.9501], ["O", 0.3222, 0.4001, 0.5585], ["O", 0.3571, 0.2994, 0.8456], ["O", 0.4522, 0.5204, 0.8835], ["Zr", 0.749, 0.6205, 0.6626], ["Zr", 0.6427, 0.0983, 0.5499], ["O", 0.0747, 0.4992, 0.5023], ["O", 0.2455, 0.2104, 0.5029], ["O", 0.701, 0.9614, 0.6162], ["O", 0.378, 0.44, 0.7752], ["O", 0.9134, 0.4285, 0.8024], ["O", 0.0592, 0.799, 0.6958], ["O", 0.3772, 0.8727, 0.9871], ["O", 0.5591, 0.8653, 0.8207], ["O", 0.7208, 0.5137, 0.9465], ["O", 0.9204, 0.7867, 0.8212], ["Hf", 0.9536, 0.7356, 0.8987], ["O", 0.8424, 0.2537, 0.8904], ["Zr", 0.9494, 0.413, 0.7304], ["Zr", 0.1207, 0.8767, 0.8299], ["Zr", 0.9404, 0.234, 0.5379], ["O", 0.7381, 0.9585, 0.5316], ["O", 0.1414, 0.0597, 0.6972], ["O", 0.0073, 0.1673, 0.9569], ["O", 0.5677, 0.6362, 0.7176], ["Hf", 0.9209, 0.8065, 0.7501], ["O", 0.9597, 0.3113, 0.6666], ["Hf", 0.2287, 0.5447, 0.5351], ["O", 0.9648, 0.8672, 0.6008], ["O", 0.3884, 0.8928, 0.7587], ["O", 0.4243, 0.0722, 0.6667], ["O", 0.8757, 0.878, 0.9841]]}, "structure_after_r2scan": {"lattice_angstrom": [[10.88, 0.0, 0.0], [0.0, 10.88, 0.0], [0.0, 0.0, 29.804]], "sites_fractional": [["Si", 0.9736, 0.9901, 0.4577], ["Si", 0.2772, 0.275, 0.4546], ["Si", 0.9957, 0.4681, 0.4569], ["Si", 0.2825, 0.775, 0.4561], ["Si", 0.4809, 0.9902, 0.4552], ["Si", 0.7716, 0.2697, 0.456], ["Si", 0.4707, 0.4984, 0.4542], ["Si", 0.7763, 0.7729, 0.4642], ["Si", 0.1267, 0.3672, 0.4082], ["Si", 0.3793, 0.1304, 0.4091], ["Si", 0.1272, 0.8829, 0.4161], ["Si", 0.374, 0.6342, 0.4059], ["Si", 0.6227, 0.3815, 0.4151], ["Si", 0.8673, 0.1224, 0.4089], ["Si", 0.6308, 0.8755, 0.4155], ["Si", 0.8779, 0.6232, 0.418], ["Si", 0.9979, 0.2451, 0.364], ["Si", 0.2486, 0.0028, 0.3659], ["Si", 0.0031, 0.7504, 0.3689], ["Si", 0.2485, 0.5009, 0.3639], ["Si", 0.5064, 0.2536, 0.3653], ["Si", 0.7449, 0.9974, 0.3646], ["Si", 0.5081, 0.7553, 0.3648], ["Si", 0.7519, 0.5037, 0.3679], ["Si", 0.125, 0.125, 0.3194], ["Si", 0.375, 0.375, 0.3194], ["Si", 0.125, 0.625, 0.3194], ["Si", 0.375, 0.875, 0.3194], ["Si", 0.625, 0.125, 0.3194], ["Si", 0.875, 0.375, 0.3194], ["Si", 0.625, 0.625, 0.3194], ["Si", 0.875, 0.875, 0.3194], ["Si", 0.0, 0.0, 0.2738], ["Si", 0.25, 0.25, 0.2738], ["Si", 0.0, 0.5, 0.2738], ["Si", 0.25, 0.75, 0.2738], ["Si", 0.5, 0.0, 0.2738], ["Si", 0.75, 0.25, 0.2738], ["Si", 0.5, 0.5, 0.2738], ["Si", 0.75, 0.75, 0.2738], ["Si", 0.125, 0.375, 0.2281], ["Si", 0.375, 0.125, 0.2281], ["Si", 0.125, 0.875, 0.2281], ["Si", 0.375, 0.625, 0.2281], ["Si", 0.625, 0.375, 0.2281], ["Si", 0.875, 0.125, 0.2281], ["Si", 0.625, 0.875, 0.2281], ["Si", 0.875, 0.625, 0.2281], ["Si", 0.0, 0.25, 0.1825], ["Si", 0.25, 0.0, 0.1825], ["Si", 0.0, 0.75, 0.1825], ["Si", 0.25, 0.5, 0.1825], ["Si", 0.5, 0.25, 0.1825], ["Si", 0.75, 0.0, 0.1825], ["Si", 0.5, 0.75, 0.1825], ["Si", 0.75, 0.5, 0.1825], ["Si", 0.125, 0.125, 0.1369], ["Si", 0.375, 0.375, 0.1369], ["Si", 0.125, 0.625, 0.1369], ["Si", 0.375, 0.875, 0.1369], ["Si", 0.625, 0.125, 0.1369], ["Si", 0.875, 0.375, 0.1369], ["Si", 0.625, 0.625, 0.1369], ["Si", 0.875, 0.875, 0.1369], ["Si", 0.0022, 0.0, 0.0914], ["Si", 0.2485, 0.2482, 0.0899], ["Si", 0.0025, 0.4975, 0.0894], ["Si", 0.2481, 0.7492, 0.091], ["Si", 0.5015, 0.0019, 0.0896], ["Si", 0.7474, 0.2497, 0.0923], ["Si", 0.5024, 0.4999, 0.0909], ["Si", 0.7457, 0.7508, 0.0903], ["Si", 0.1248, 0.3684, 0.0413], ["Si", 0.3747, 0.1256, 0.0431], ["Si", 0.1247, 0.875, 0.0442], ["Si", 0.3741, 0.6229, 0.0462], ["Si", 0.6262, 0.3724, 0.0448], ["Si", 0.8719, 0.1246, 0.0484], ["Si", 0.6261, 0.879, 0.0417], ["Si", 0.8675, 0.6202, 0.0456], ["Si", 0.9721, 0.2575, 0.9996], ["Si", 0.2737, 0.975, 0.9991], ["Si", 0.971, 0.7694, 0.0046], ["Si", 0.2762, 0.4768, 0.0002], ["Si", 0.4848, 0.2695, 0.9986], ["Si", 0.776, 0.9894, 0.9979], ["Si", 0.4777, 0.7663, 0.0014], ["Si", 0.7714, 0.4698, 0.9979], ["O", 0.39, 0.3826, 0.9846], ["Hf", 0.7346, 0.8537, 0.8356], ["O", 0.6825, 0.1424, 0.6802], ["O", 0.6454, 0.2311, 0.6018], ["O", 0.3505, 0.4079, 0.4693], ["O", 0.1326, 0.494, 0.7611], ["O", 0.4595, 0.0761, 0.8757], ["O", 0.9449, 0.6158, 0.7448], ["O", 0.121, 0.7341, 0.7768], ["O", 0.0826, 0.2568, 0.7559], ["O", 0.3931, 0.6087, 0.5812], ["O", 0.2343, 0.0195, 0.9489], ["Zr", 0.0041, 0.4441, 0.6168], ["Zr", 0.2613, 0.1082, 0.8933], ["O", 0.7373, 0.7403, 0.8892], ["O", 0.0871, 0.0888, 0.867], ["O", 0.2693, 0.9517, 0.8441], ["O", 0.5813, 0.0929, 0.784], ["Hf", 0.9242, 0.0914, 0.9032], ["Hf", 0.7373, 0.9536, 0.6783], ["O", 0.0871, 0.2854, 0.5742], ["Zr", 0.4978, 0.2291, 0.6434], ["O", 0.5081, 0.5714, 0.4995], ["Zr", 0.7946, 0.8421, 0.5718], ["O", 0.5241, 0.7073, 0.954], ["O", 0.0073, 0.6984, 0.9584], ["Zr", 0.4303, 0.0008, 0.8096], ["Zr", 0.5057, 0.4022, 0.8288], ["Hf", 0.1435, 0.638, 0.7148], ["O", 0.5248, 0.0708, 0.4978], ["O", 0.3247, 0.1076, 0.7671], ["O", 0.1633, 0.5322, 0.5938], ["Hf", 0.0318, 0.5885, 0.8121], ["O", 0.0333, 0.9672, 0.7766], ["O", 0.7828, 0.4608, 0.6928], ["O", 0.7247, 0.7279, 0.5141], ["O", 0.2352, 0.2709, 0.9205], ["O", 0.8358, 0.9803, 0.7366], ["O", 0.2014, 0.0319, 0.5954], ["Zr", 0.536, 0.691, 0.552], ["O", 0.6256, 0.2846, 0.8569], ["O", 0.9148, 0.5491, 0.8718], ["O", 0.0571, 0.5095, 0.6792], ["O", 0.8956, 0.8656, 0.4735], ["Hf", 0.3358, 0.479, 0.6251], ["O", 0.6107, 0.3883, 0.7703], ["O", 0.6564, 0.5202, 0.8481], ["O", 0.4689, 0.8543, 0.5665], ["O", 0.8439, 0.2369, 0.7425], ["O", 0.9998, 0.0858, 0.4987], ["Hf", 0.4833, 0.4626, 0.7181], ["Hf", 0.0769, 0.9356, 0.6425], ["O", 0.3152, 0.2914, 0.6338], ["Zr", 0.8221, 0.2123, 0.6327], ["O", 0.2663, 0.8726, 0.6572], ["O", 0.438, 0.1222, 0.5825], ["Hf", 0.984, 0.1051, 0.7316], ["Zr", 0.6054, 0.6069, 0.9082], ["O", 0.8762, 0.368, 0.9838], ["O", 0.097, 0.7118, 0.8637], ["O", 0.3115, 0.5529, 0.69], ["O", 0.8637, 0.3511, 0.5857], ["Zr", 0.6243, 0.1384, 0.8978], ["O", 0.3844, 0.8801, 0.4707], ["Zr", 0.2609, 0.2159, 0.569], ["O", 0.9226, 0.0518, 0.663], ["Zr", 0.2185, 0.344, 0.7897], ["O", 0.4992, 0.2737, 0.7102], ["Hf", 0.5575, 0.7837, 0.7497], ["Hf", 0.3082, 0.9985, 0.7134], ["O", 0.2262, 0.5266, 0.9518], ["Zr", 0.6554, 0.2157, 0.7452], ["Zr", 0.2671, 0.4324, 0.8969], ["O", 0.6656, 0.6957, 0.6012], ["O", 0.959, 0.9043, 0.8882], ["O", 0.8602, 0.1169, 0.5777], ["O", 0.7564, 0.0562, 0.9482], ["O", 0.8078, 0.7766, 0.6841], ["O", 0.8887, 0.5885, 0.6172], ["O", 0.1511, 0.4518, 0.8431], ["O", 0.2531, 0.6964, 0.5016], ["O", 0.7429, 0.2172, 0.5068], ["O", 0.7314, 0.7886, 0.7701], ["Zr", 0.8085, 0.4063, 0.8514], ["O", 0.895, 0.3568, 0.4744], ["O", 0.5063, 0.4361, 0.6487], ["Zr", 0.3692, 0.9568, 0.6085], ["O", 0.5796, 0.8936, 0.7003], ["O", 0.7449, 0.0212, 0.862], ["O", 0.5445, 0.2147, 0.9524], ["O", 0.3312, 0.3896, 0.5588], ["O", 0.343, 0.2988, 0.8419], ["O", 0.4422, 0.5079, 0.8838], ["Zr", 0.7536, 0.6158, 0.6577], ["Zr", 0.6414, 0.0964, 0.5489], ["O", 0.0779, 0.4922, 0.5023], ["O", 0.2435, 0.2099, 0.502], ["O", 0.6969, 0.9586, 0.612], ["O", 0.377, 0.4434, 0.7741], ["O", 0.907, 0.4316, 0.7972], ["O", 0.0544, 0.799, 0.6925], ["O", 0.3762, 0.8699, 0.988], ["O", 0.5519, 0.8456, 0.8196], ["O", 0.7124, 0.5126, 0.9486], ["O", 0.9102, 0.7757, 0.8188], ["Hf", 0.9391, 0.7203, 0.8991], ["O", 0.8508, 0.2465, 0.8814], ["Zr", 0.94, 0.4128, 0.7267], ["Zr", 0.0946, 0.8927, 0.8346], ["Zr", 0.9394, 0.2304, 0.5361], ["O", 0.7359, 0.9589, 0.5271], ["O", 0.138, 0.052, 0.6963], ["O", 0.9994, 0.1693, 0.9563], ["O", 0.5705, 0.6233, 0.7182], ["Hf", 0.92, 0.8053, 0.7477], ["O", 0.9622, 0.3036, 0.6652], ["Hf", 0.2403, 0.533, 0.5313], ["O", 0.9617, 0.8646, 0.5973], ["O", 0.3859, 0.8725, 0.7559], ["O", 0.4188, 0.0615, 0.6658], ["O", 0.8756, 0.8784, 0.9865]]}, "definitions": "The barrier for holes is the channel's valence edge less the insulator's, and that for electrons is the insulator's conduction edge less the channel's. By our own rule, the glass's valence edge passes over one filled level for every 20 anions, which in oxides usually puts it 0.2 to 0.7 eV under the highest, and with nitrogen can put it further. Its conduction edge passes over up to as many empty levels that are spread over fewer than ten atoms.", "run_times": ["r²SCAN and HSE06 on the channel's crystal in our DFT code (8 atoms): 26 s on 16 vCPUs (Intel Xeon).", "melt, quench and vibrations of the glass with PET-MAD, 6 runs (99 atoms): 1,718 to 1,877 s each on 4 vCPUs (AMD EPYC).", "r²SCAN relaxation of the glass in our DFT code, 6 runs (99 atoms): 141 to 843 s each on 16 vCPUs (AMD EPYC, Intel Xeon).", "levels of the glass in our DFT code, once with HSE06 and twice with dielectric-dependent PBE0, 6 runs (99 atoms): 269 to 452 s each on 16 vCPUs (AMD EPYC).", "melt and quench of the insulator on the channel with PET-MAD, 10 runs (209 atoms): 572 to 1,321 s each on 16 vCPUs (AMD EPYC, Intel Xeon).", "r²SCAN relaxation of the stack in our DFT code, 10 runs (209 atoms): 107 to 210 s each on 16 vCPUs (AMD EPYC, Intel Xeon)."]}